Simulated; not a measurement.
{"formula": "La4SiSb", "space_group": "C2/c", "property": "magnetic moments under pressure", "method": {"name": "r²SCAN, from cells of slightly less and more volume with the shape and atoms relaxed, at 0 K", "program": "dft", "known_error": "In our tests of r²SCAN on three strongly magnetic metals, the net moment's fall with pressure was within 12% of the measured one in two of them, but three times too small in YFe₂, and in 29 crystals whose d ln m/d ln V was 1 or more, another meta-GGA found no magnetic order in half, and typically differed by a factor of two in the rest."}, "notes": ["The values leave out spin–orbit coupling."], "caution": "Some of these results are doubtful; see the notes after them.", "values": {"log_moment_slope_with_log_volume": 2.2, "hydrostatic_bulk_modulus_GPa": 39.4}, "structure": {"cell": {"a": 8.974, "b": 14.489, "c": 6.284, "beta": 112.33}, "sites": [["La", "8f", 0.1031, 0.1827, 0.0633], ["La", "8f", 0.2017, 0.4216, 0.3467], ["Si", "4e", 0, 0.9989, 0.25], ["Sb", "4e", 0, 0.6199, 0.25]], "relaxed_in": "r²SCAN", "starting_structure": "a calculated one from the Alexandria database"}, "ground_state": {"method": "r²SCAN", "program": "dft", "energy_above_hull_meV_per_atom": 93, "magnetic_order": "ferromagnetic", "kind_of_order_is_decided_in_this_method": false}, "notes_on_the_results": {"notes": ["With 2% less and more volume (steps of 0.02 in ln V), and the shape and atoms relaxed, in the same magnetic order, the pressure changes by +0.82 and −0.75 GPa, which is a bulk modulus of 39.4 GPa. Each 1% of volume changes a by 0.37%, b by 0.22% and c by 0.50%, and the angles too.", "The integral of the spin density's size, which is 0.30 μB per atom, changes by −4.62% when squeezed and by +4.17% when stretched, so d ln m/d ln V is 2.20. The net moment changes by −0.032 and +0.043 μB per formula unit.", "Its elastic constants didn't settle whether the structure is mechanically stable, and these results are for it with its symmetry kept.", "The remaining notes are on the crystal's structure and ground state.", "The magnetic order is undecided, since a rougher run with opposed spins, which are slight within the atomic spheres, ended near or below parallel spins and wasn't followed up. DFT often gives a metal weak moments that the real one lacks, so this one's may not be real."]}, "run_times": {"this_property": ["r²SCAN relaxation in a fixed cell, 9 runs (12 atoms, 288 k-points, spin-polarised): from 6.5 min (3 steps) to 22 min (4 steps) on 16 vCPUs (Intel Xeon), summing to 96 min."]}}